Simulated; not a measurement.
{"formula": "Fe3Al2Si3", "space_group": "P-1", "property": "infrared spectrum", "method": {"name": "r²SCAN, from the harmonic vibrations at Γ and the Born charges", "program": "dft", "known_error": "In our tests of r²SCAN on 200 measured infrared and Raman lines of 41 crystals, half of the frequencies were within 1.6% and nine in ten within 7%, soft ones worst, but no intensity was compared with a measurement."}, "notes": ["By symmetry, the optical modes are 24Ag, seen in Raman spectra alone; and 21Au, seen in infrared spectra alone.", "The lines are at their harmonic, transverse frequencies. Stability away from Γ wasn't calculated. Only some are described one by one, mostly the strongest. Intensities are areas, averaged over directions and for a mole of the formula as it's written. A relative one has the largest as 100, and is null where symmetry forbids the line. Only the main shares of the kinetic energy are given. A line with no motion named may still stretch bonds.", "The remaining notes are on the crystal's structure and ground state.", "In an intermetallic compound, boride, carbide or silicide of a transition metal, the gap in r²SCAN can be too wide as well as too narrow."], "structure": {"cell": {"a": 4.561, "b": 6.27, "c": 7.392, "alpha": 101.85, "beta": 106.78, "gamma": 100.58}, "sites": [["Fe", "2i", 0.0393, 0.2914, 0.4143], ["Fe", "2i", 0.1345, 0.3181, 0.0569], ["Fe", "2i", 0.3645, 0.028, 0.2328], ["Al", "2i", 0.0503, 0.6443, 0.272], ["Al", "2i", 0.4135, 0.6749, 0.0512], ["Si", "2i", 0.1802, 0.9771, 0.8876], ["Si", "2i", 0.2752, 0.0411, 0.5322], ["Si", "2i", 0.4582, 0.587, 0.6521]], "relaxed_in": "r²SCAN", "starting_structure": "a measured one from the Crystallography Open Database"}, "values": {"infrared_active_lines": 21, "strongest_line_cm-1": 353, "its_intensity_km_per_mol": 1596, "total_intensity_km_per_mol": 11225, "highest_polar_longitudinal_frequency_cm-1": 522, "lines": [{"frequency_cm-1": 129, "symmetry": "Ag", "relative_intensity": null, "raman_active": true, "kinetic_energy": "Al 83%"}, {"frequency_cm-1": 220, "symmetry": "Au", "relative_intensity": 79, "raman_active": false, "kinetic_energy": "Fe 41%, Si 38%, Al 21%"}, {"frequency_cm-1": 329, "symmetry": "Au", "relative_intensity": 61, "raman_active": false, "kinetic_energy": "Fe 42%, Si 36%, Al 21%"}, {"frequency_cm-1": 353, "symmetry": "Au", "relative_intensity": 100, "raman_active": false, "kinetic_energy": "Si 52%, Fe 37%"}, {"frequency_cm-1": 360, "symmetry": "Au", "relative_intensity": 38, "raman_active": false, "kinetic_energy": "Fe 39%, Si 32%, Al 29%"}, {"frequency_cm-1": 393, "symmetry": "Au", "relative_intensity": 64, "raman_active": false, "kinetic_energy": "Si 46%, Al 36%, Fe 17%", "motion": "stretches Fe–Si"}, {"frequency_cm-1": 403, "symmetry": "Au", "relative_intensity": 49, "raman_active": false, "kinetic_energy": "Si 60%, Al 21%, Fe 19%", "motion": "stretches Fe–Si"}, {"frequency_cm-1": 427, "symmetry": "Au", "relative_intensity": 69, "raman_active": false, "kinetic_energy": "Si 45%, Al 30%, Fe 24%", "motion": "stretches Fe–Si"}, {"frequency_cm-1": 485, "symmetry": "Au", "relative_intensity": 57, "raman_active": false, "kinetic_energy": "Si 75%, Fe 22%", "motion": "stretches Fe–Si"}, {"frequency_cm-1": 601, "symmetry": "Ag", "relative_intensity": null, "raman_active": true, "kinetic_energy": "Si 96%", "motion": "stretches Si–Si"}], "all_absorbing_lines_cm-1": [178, 188, 199, 220, 231, 246, 262, 269, 280, 305, 318, 329, 333, 353, 360, 393, 398, 403, 427, 485, 497], "their_relative_intensities": [7, 11, 3, 79, 7, 35, 11, 33, 19, 8, 10, 61, 12, 100, 38, 64, 25, 49, 69, 57, 6]}, "ground_state": {"method": "r²SCAN", "program": "dft", "energy_above_hull_meV_per_atom": 0, "magnetic_order": "none"}, "notes_on_the_results": {"notes": ["The Born charges, as means over directions and each element's atoms, are −5.59 for Fe, 3.01 for Al and 3.58 for Si."]}, "run_times": {"this_property": ["r²SCAN DFPT Γ-point phonons, permittivity and Born charges with their ground state (16 atoms, 240 k-points, 1,400-point k-mesh for the field's response in a reduced basis): 34 min on 16 vCPUs (AMD EPYC)."]}}